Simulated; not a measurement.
{"formula": "Sc2Ti2GeSi", "space_group": "P4mm", "property": "magnetic moments under pressure", "method": {"name": "r²SCAN, from cells of slightly less and more volume with the shape and atoms relaxed, at 0 K", "program": "dft", "known_error": "In our tests of r²SCAN on three strongly magnetic metals, the net moment's fall with pressure was within 12% of the measured one in two of them, but three times too small in YFe₂, and in 29 crystals whose d ln m/d ln V was 1 or more, another meta-GGA found no magnetic order in half, and typically differed by a factor of two in the rest."}, "notes": ["The remaining notes are on the crystal's structure and ground state.", "r²SCAN can give a metal moments that are too large, or that the real one lacks, and can choose the wrong order."], "caution": "Some of these results are doubtful; see the notes after them.", "values": {"log_moment_slope_with_log_volume": 0.84, "hydrostatic_bulk_modulus_GPa": 105}, "structure": {"cell": {"a": 3.895, "c": 7.277}, "sites": [["Sc", "1a", 0, 0, 0], ["Sc", "1b", 0.5, 0.5, 0.3059], ["Ti", "2c", 0.5, 0, 0.6576], ["Ge", "1a", 0, 0, 0.3937], ["Si", "1b", 0.5, 0.5, 0.9122]], "relaxed_in": "r²SCAN", "starting_structure": "a calculated one from the Open Quantum Materials Database"}, "ground_state": {"method": "r²SCAN", "program": "dft", "energy_above_hull_meV_per_atom": 0, "magnetic_order": "antiferromagnetic"}, "notes_on_the_results": {"notes": ["With 2% less and more volume (steps of 0.02 in ln V), and the shape and atoms relaxed, in the same magnetic order, the pressure changes by +2.18 and −2.02 GPa, which is a bulk modulus of 105 GPa. Each 1% of volume changes a by 0.35% and c by 0.30%.", "The integral of the spin density's size, which is 0.42 μB per atom, changes by −1.87% when squeezed and by +1.50% when stretched, so d ln m/d ln V is 0.84.", "Its elastic constants didn't settle whether the structure is mechanically stable, and these results are for it with its symmetry kept."]}, "run_times": {"this_property": ["r²SCAN relaxation in a fixed cell, 5 runs (12 atoms, 392 k-points, spin-polarised): from 14 s (1 step) to 36 s (4 steps) on 16 vCPUs, summing to 2.2 min."]}}